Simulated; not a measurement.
{"formula": "BaCa4Te5", "space_group": "C2/m", "property": "lattice thermal conductivity", "of": {"temperature_K": 600}, "method": {"name": "the phonons' Boltzmann equation with three-phonon, four-phonon and isotope scattering, and wave-like tunnelling between branches, on forces from r²SCAN+rVV10", "program": "The DFT code, phono3py 4.13 and FourPhonon 1.3, with our own scripts for the force constants", "known_error": "In our test of r²SCAN near 300 K on 7 crystals with such strongly damped phonons, it was typically a factor of 1.4 from the measured value, and mostly too low."}, "notes": ["Ba and Ca are ordered here on sites with like surroundings, over which a real sample may mix them at random. The conductivity is the ordered model's. Scattering by disorder is left out, so the disordered alloy's may be several times lower, above all where it mixes unlike masses.", "The conductivity is a mean over directions, for the perfect lattice as it is at 0 K, whether or not that survives to this temperature.", "The force constants were fitted to the forces in 142 randomly displaced supercells, with Born charges found by perturbation theory with r²SCAN.", "The strongest bonds set the cubic forces' share, which says little of a loosely held atom.", "The carriers' medians are weighted by the heat that each mode carries, and that of the free path needn't be the product of the other two. These medians follow whichever modes still carry the heat, so more scattering can raise them.", "Branches are counted from the lowest at each wavevector.", "The phonons' mesh has 1,050 wavevectors, and a listed mode's share of the heat is that of all its equivalent wavevectors together. The modes nearest Γ also stand for the longer waves that the mesh misses, so their shares, and those of the lowest frequencies, depend on the mesh.", "Tunnelling between branches is in the conductivity, and is left out of the shares of the heat and of the medians.", "An element's sites are numbered in the order in which the structure lists them.", "Wavevectors q are in the reciprocal axes of the conventional cell.", "The values leave out spin–orbit coupling.", "The remaining notes are on the crystal's structure and ground state.", "The gap in r²SCAN+rVV10 is typically 20 to 30% too narrow, by our tests.", "With spin–orbit coupling a gap in r²SCAN+rVV10 is usually too narrow, so it needn't be nearer the real one than the gap without."], "caution": "Some of these results are doubtful; see the notes after them.", "structure": {"cell": {"a": 15.209, "b": 4.579, "c": 11.258, "beta": 119.51}, "sites": [["Ba", "2a", 0, 0, 0], ["Ca", "4i", 0.2017, 0, 0.7928], ["Ca", "4i", 0.4038, 0, 0.6006], ["Te", "2c", 0, 0, 0.5], ["Te", "4i", 0.2057, 0, 0.3143], ["Te", "4i", 0.3903, 0, 0.1091]], "relaxed_in": "r²SCAN+rVV10", "starting_structure": "a calculated one from the Alexandria database"}, "values": {"conductivity_W_per_m_K": 1.9, "conductivity_by_axis_W_per_m_K": {"a": 1.9, "b": 2.2, "c": 1.9}, "principal_conductivities_W_per_m_K": [1.5, 2.0, 2.2], "isotopically_pure_conductivity_W_per_m_K": 1.9, "conductivity_in_100_nm_grains_W_per_m_K": 1.4, "conductivity_by_axis_within_one_100_nm_grain_W_per_m_K": {"a": 1.4, "b": 1.6, "c": 1.4}, "frequency_below_which_heat_is_carried_in_100_nm_grains_cm-1": {"50%": 49, "90%": 89}, "percent_of_heat_by_the_lowest_three_branches_in_100_nm_grains": 59, "lattice_thermal_diffusivity_mm2_per_s": 1.6, "isochoric_heat_capacity_MJ_per_m3_K": 1.2, "heat_carriers": {"median_free_path_nm": 18, "median_speed_km_per_s": 1.9, "median_lifetime_ps": 8.5, "percent_of_heat_capacity_that_carries_half_the_heat": 1.8}, "frequency_below_which_heat_is_carried_cm-1": {"50%": 40, "90%": 82}, "percent_of_heat_by_frequency_cm-1": {"0 to 10": 6, "10 to 20": 15, "20 to 30": 15, "30 to 40": 14, "40 to 50": 13, "50 to 60": 12, "60 to 70": 8, "70 to 80": 6, "80 to 90": 4, "90 to 100": 2, "over 100": 4}, "percent_of_heat_by_branch": {"1": 35, "2": 19, "3": 15, "4": 6, "5": 5, "6": 3, "7 to 30": 17}, "modes_that_carry_the_most_heat": [{"branch": 1, "at": "q = (0, 1/15, 0)", "equivalent_wavevectors": 2, "frequency_cm-1": 9, "speed_km_per_s": 1.9, "lifetime_ps": 380, "percent_of_heat": 3.7}, {"branch": 2, "at": "q = (1/5, 1/15, −1/7)", "equivalent_wavevectors": 4, "frequency_cm-1": 14, "speed_km_per_s": 1.9, "lifetime_ps": 190, "percent_of_heat": 2.9}, {"branch": 1, "at": "q = (1/5, 1/15, −1/7)", "equivalent_wavevectors": 4, "frequency_cm-1": 13, "speed_km_per_s": 1.9, "lifetime_ps": 180, "percent_of_heat": 2.6}, {"branch": 1, "at": "q = (1/5, 0, −1/7)", "equivalent_wavevectors": 2, "frequency_cm-1": 10, "speed_km_per_s": 2.0, "lifetime_ps": 250, "percent_of_heat": 2.4}, {"branch": 1, "at": "q = (1/5, 2/15, −1/7)", "equivalent_wavevectors": 4, "frequency_cm-1": 21, "speed_km_per_s": 1.8, "lifetime_ps": 96, "percent_of_heat": 1.0}, {"branch": 3, "at": "q = (0, 1/15, 0)", "equivalent_wavevectors": 2, "frequency_cm-1": 19, "speed_km_per_s": 3.8, "lifetime_ps": 25, "percent_of_heat": 1.0}, {"branch": 3, "at": "q = (0, 1/15, 1/7)", "equivalent_wavevectors": 4, "frequency_cm-1": 26, "speed_km_per_s": 3.8, "lifetime_ps": 15, "percent_of_heat": 0.9}, {"branch": 1, "at": "q = (0, 1/15, 2/7)", "equivalent_wavevectors": 4, "frequency_cm-1": 21, "speed_km_per_s": 1.9, "lifetime_ps": 80, "percent_of_heat": 0.9}], "heat_capacity_weighted_anharmonic_linewidth_percent_of_frequency": 4.2, "that_linewidth_without_four_phonon_scattering_percent": 2.3, "cubic_forces_at_classical_thermal_displacements_percent_of_harmonic": 27, "four_phonon_percent_of_heat_carrying_phonons_scattering": 14, "tunnelling_percent_of_conductivity": 10}, "ground_state": {"method": "r²SCAN+rVV10", "program": "dft", "energy_above_hull_meV_per_atom": 26, "magnetic_order": "none"}, "notes_on_the_results": {"notes": ["The direction of the lowest principal value lies 28° from the normal to b and c.", "The conductivity would be 17% higher without four-phonon scattering, and unchanged in the relaxation-time approximation.", "Our own correction for the longest sound waves, which phono3py's mesh samples poorly, gives 8% of the conductivity.", "The grains' walls are taken to scatter every phonon. The conductivity in grains includes 0.20 W/(m K) of tunnelling, which was calculated again with the walls' scattering added to the modes' widths. The values by axis within one grain include tunnelling.", "Tunnelling isn't calculated again for the mean values without four-phonon scattering and with one isotope of each element, but is held at 0.20 W/(m K).", "By the fitted force constants, the lowest optical mode at Γ is 55 cm⁻¹, moving the atoms mostly along b, with 61% of its kinetic energy on Te (23% on Te1 and 22% on Te3) and 29% on Ba; and the lowest mode of the waves that double the cell, at q = (0, 0, 1/2), is 33 cm⁻¹, moving the atoms mostly along b, with 58% of its kinetic energy on Te (46% on Te3 and 12% on Te2), 32% on Ba and 10% on Ca. Under 40 cm⁻¹ the fit can be off by tens of cm⁻¹, and can hide a weak instability. A mode can be low because its atoms are heavy, so these shares needn't show which atom is held most loosely.", "At 600 K its phonons are strongly damped. Heat then also shifts their frequencies, which is left out, and can change the value by a third or more.", "A separate calculation of its harmonic spectrum, by frozen waves, found no imaginary mode at its own wavevectors."]}, "run_times": {"this_property": ["Drawing of randomly displaced supercells: 2 s on 4 vCPUs (AMD EPYC).", "r²SCAN+rVV10 single point, 146 runs: from 8 s (30 atoms, 2×2×2 k-mesh) to 47 s (50 atoms, 18 k-points) on 16 vCPUs (AMD EPYC), summing to 37 min.", "r²SCAN DFPT permittivity and Born charges with their ground state (10 atoms, 48 k-points, further k-points of its own for the field's response): 62 s on 16 vCPUs (AMD EPYC).", "phono3py and FourPhonon, phonon Boltzmann transport with three-phonon scattering and randomly sampled four-phonon processes, after a fit of force constants to given forces (10 atoms, 1,050 three-phonon q-points): 6.8 min on 16 vCPUs (AMD EPYC).", "Together these used 12 vCPU-hours."]}}